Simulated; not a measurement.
{"formula": "RbLiTiS3", "space_group": "C2/c", "property": "band gap", "method": {"name": "HSE06, without phonons or spin–orbit coupling, but for the values that name the coupling", "program": "dft", "known_error": "In our tests on 150 semiconductors to which it gave 1 to 4 eV, HSE06 missed the measured gap by 0.3 eV on average, and was up to about 1 eV too narrow in ionic ones."}, "structure": {"cell": {"a": 6.79, "b": 12.467, "c": 6.598, "beta": 97.5}, "sites": [["Rb", "4e", 0, 0.2412, 0.25], ["Li", "4e", 0, 0.9303, 0.25], ["Ti", "4e", 0, 0.556, 0.25], ["S", "4e", 0, 0.7323, 0.25], ["S", "8f", 0.2361, 0.4785, 0.5054]], "relaxed_in": "r²SCAN", "starting_structure": "a calculated one, made by putting other elements into a structure from the Materials Project or the Crystallography Open Database and relaxing it with the learned potential PET-OMat"}, "values": {"band_gap_eV": 2.14, "gap_type": "direct", "valence_top_at": "Γ", "conduction_bottom_at": "Γ", "least_direct_gap_eV": 2.14, "band_gap_with_spin_orbit_eV": 2.14}, "ground_state": {"method": "r²SCAN", "program": "dft", "energy_above_hull_meV_per_atom": 0, "band_gap_eV": 1.43, "magnetic_order": "none"}, "notes_on_the_results": {"notes": ["Spin–orbit coupling doesn't change the gap in r²SCAN on this structure, and so is taken not to change HSE06's."]}, "run_times": {"this_property": ["HSE06 single point with band energies (12 atoms, 4×4×4 k-mesh, bands at 2 k-points): 13 s on 16 vCPUs (AMD EPYC).", "r²SCAN+SOC single point with band energies (12 atoms, 36 k-points, with a search for the band edges over many further k-points): 11 s on 16 vCPUs (AMD EPYC).", "Together these used 6.4 vCPU-minutes.", "Of these, the runs added for a study of the band edges with spin–orbit coupling (methods run: r²SCAN+SOC) used 2.9 vCPU-minutes.", "A calculation may also rest on runs that weren't added for it."]}}